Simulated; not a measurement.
{"formula": "Ba4As2O", "space_group": "Cmce", "property": "band gap under pressure", "method": {"name": "r²SCAN+rVV10, from cells of slightly less and more volume with the shape and atoms relaxed, at 0 K", "program": "dft", "known_error": "In our tests of r²SCAN on nine mostly stiff crystals without moments, the gap's dE/d ln V was on average 1.0 eV from the measured one and its dE/dP 7 meV per GPa, though a soft crystal's error per GPa can be many times that."}, "caution": "The crystal's structure or ground state is in some doubt; see the notes after the results.", "values": {"gap_slope_with_pressure_meV_per_GPa": -46.0, "gap_slope_with_log_volume_eV": 1.96, "least_direct_gap_slope_with_log_volume_eV": 1.96, "hydrostatic_bulk_modulus_GPa": 42.7}, "structure": {"cell": {"a": 7.223, "b": 17.069, "c": 7.389}, "sites": [["Ba", "8e", 0.25, 0.0121, 0.25], ["Ba", "8f", 0, 0.1748, 0.9598], ["As", "8f", 0, 0.1357, 0.5145], ["O", "4a", 0, 0, 0]], "relaxed_in": "r²SCAN+rVV10", "starting_structure": "a calculated one from the Alexandria database"}, "ground_state": {"method": "r²SCAN+rVV10", "program": "dft", "energy_above_hull_meV_per_atom": 0, "band_gap_eV": 1.06, "magnetic_order": "none"}, "notes_on_the_results": {"notes": ["With 2% less and more volume (steps of 0.02 in ln V), and the shape and atoms relaxed, the pressure changes by +0.89 and −0.82 GPa, which is a bulk modulus of 42.7 GPa. Each 1% of volume changes a by 0.32%, b by 0.31% and c by 0.37%.", "The r²SCAN+rVV10 gap changes by −40 meV when squeezed and by +38 meV when stretched, so dE/d ln V is 1.96 eV and dE/dP is −46.0 meV per GPa.", "The gap stays direct, so the least direct gap has nearly the same slope.", "The remaining notes are on the crystal's structure and ground state.", "At its size, the gap in r²SCAN+rVV10 is typically 20 to 40% too narrow, by our tests, and can be under half the real one."]}, "run_times": {"this_property": ["r²SCAN+rVV10 relaxation in a fixed cell, 6 runs (14 atoms, 90 k-points): from 6 s (1 step) to 14 s (3 steps) on 16 vCPUs (AMD EPYC), summing to 66 s.", "r²SCAN+rVV10 single point with band energies, 3 runs (14 atoms, 24 k-points, bands at 31 k-points): 7 to 8 s each on 16 vCPUs (AMD EPYC), summing to 22 s.", "Together these used 23 vCPU-minutes."]}}